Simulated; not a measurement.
{"formula": "K3Tl3ZrO8", "space_group": "R-3m", "property": "band gap", "method": {"name": "HSE06, without phonons or spin–orbit coupling, but for the values that name the coupling", "program": "dft", "known_error": "In our tests on 150 semiconductors to which it gave 1 to 4 eV, HSE06 missed the measured gap by 0.3 eV on average, and was up to about 1 eV too narrow in ionic ones."}, "notes": ["The change that spin–orbit coupling makes to the gap is from HSE06 made self-consistent with it.", "Coordinates of k are in the reciprocal axes of the conventional cell."], "structure": {"cell": {"a": 6.751, "c": 18.828}, "sites": [["K", "9d", 0.5, 0, 0.5], ["Tl", "9e", 0.5, 0, 0], ["Zr", "3a", 0, 0, 0], ["O", "6c", 0, 0, 0.2717], ["O", "18h", 0.1533, 0.8467, 0.0612]], "relaxed_in": "r²SCAN", "starting_structure": "a calculated one from the Alexandria database"}, "values": {"band_gap_eV": 2.19, "gap_type": "indirect", "valence_top_at": "zone-boundary point k = (0, 0, 1.5)", "conduction_bottom_at": "Γ", "least_direct_gap_eV": 2.31, "least_direct_gap_at": "Γ", "band_gap_with_spin_orbit_eV": 2.18, "least_direct_gap_with_spin_orbit_eV": 2.3}, "ground_state": {"method": "r²SCAN", "program": "dft", "energy_above_hull_meV_per_atom": 60, "band_gap_eV": 1.36, "band_gap_with_spin_orbit_eV": 1.35, "magnetic_order": "none"}, "run_times": {"this_property": ["HSE06 single point (15 atoms, 4×4×4 k-mesh): 22 s on 16 vCPUs (Intel Xeon).", "HSE06 single point with band energies (15 atoms, 16 k-points, bands at 1 k-point): 24 s on 16 vCPUs (Intel Xeon).", "HSE06+SOC single point with band energies (15 atoms, 16 k-points, bands at 1 k-point): 2.0 min on 16 vCPUs (Intel Xeon).", "Together these used 44 vCPU-minutes."]}}